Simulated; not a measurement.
{"film": "amorphous In–Zn oxide (In:Zn = 1:1)", "defect": "one added H", "method": "Plane-wave PAW DFT in VASP 6.6.1, with the potentials In_d, Ga_d_GW, Zn, O and H, at 450 eV, in a periodic amorphous cell of about 72 metal atoms, made self-consistent at the one k-point (¼, ¼, ¼). Each run begins with a rough one in PBEsol, which in a charged cell gives a BRMIX warning, as it starts from neutral atoms. Every run is a single point at a structure that r²SCAN relaxed in our DFT code, in a cell that a learned potential had quenched. A defect's structure is a minimum from a search about one site. It needn't be the lowest there, nor its charge the stable one. The cell has one defect for about 100 O, and a uniform background cancels any charge. Its O are matched to the perfect film's by the least movement, which also names any vacant site, and a distance from the defect is from the nearest of that site and its H. r²SCAN and LAK are meta-GGAs, and HSE06 is a screened hybrid. A quadrupole coupling, as NMR sees it, is C_Q = eQV_zz/h, where V_zz is the largest principal value in size of the electric field gradient at the nucleus, with the atoms at rest and no spin. η is that tensor's asymmetry, from 0 to 1, and near 1 the sign of C_Q means little. Q is 2.85783 for ²H, −25.58 for ¹⁷O, 772 for ¹¹⁵In, 107 for ⁷¹Ga and 122 for ⁶⁷Zn, in mb (Pyykkö, Mol. Phys. 116, 1328, 2018), the last good to 8%. The cores are frozen, so their polarisation is left out. The atoms described are any H, any hydroxyl's O, the nearest metal to any H on metal and, where electrons are trapped, the nearby metal or pair of metals whose spheres gain most s electrons in r²SCAN. Beside an H, those must also match the metals that hold the electrons in our DFT code. If that leaves no O or no metal, the most changed one is added, which is that within 4 Å whose 1s level the defect moves most, up or down. In, Ga and Zn count as bonded to O within 2.65, 2.35 and 2.5 Å, and to H within 2.45, 2.2 and 2.25, and H to O within 1.3.", "film's_making": "The film is modelled by 7 cubic, periodic and stoichiometric cells of 162 atoms, with no surface and no hydrogen of their own. A learned potential cooled each from a melt, at 10 K/ps from 1,900 to 700 K, at no pressure. 5 more of this film's cells were dropped for beginning to crystallise. r²SCAN relaxed the cells to zero pressure, though a cube keeps a shear stress of about 1 GPa, and aged them: it put a vacancy (neutral, and +2) or a proton at each O, or a hydride beside each metal atom, relaxed, undid that and relaxed again, and kept any form that was over 0.04 eV lower with no O–O or metal–metal bond. A wider search can still find lower ones. A sputtered or ALD film isn't made so, and its structure may differ.", "known_errors": "Against PySCF's r²SCAN with all electrons in 11 small molecules, the gradients at In, Ga and Zn were on average 10 to 12% too small with the usual potentials, and 2 to 4% with semicore ones, which free the next s and p shells. With either they were about 4% too small at O, and 3% too large at H. In four cells of amorphous InGaZnO₄, semicore potentials raised In's by 10%, Ga's by 9% and Zn's by 4%. No value here is corrected for that. In five defects' cells with the usual potentials, a cutoff of 600 eV or four k-points moved an element's in r²SCAN by under 1% on average. No larger cell was tried, and no second code has repeated a film.", "lab_check": "Against seven measured couplings of Zn, Ga and O in crystalline oxides and hydroxides, r²SCAN's median miss was 20%, which misses our bar of 15%, LAK's 20% and HSE06's 18%. r²SCAN's were 20 to 26% too small at three Ga, 43% at the one Zn, and up to 17% too large at three O. With semicore potentials, which we tried afterwards, its median miss was 18%. We found none at In or H, or in a film.", "series": "Quadrupole couplings: added H atoms in amorphous In–Zn oxide (In:Zn = 1:1)", "cell": {"name": "cell 2, site 108", "atoms_with_no_defect": "In36 Zn36 O90", "side_Å": 12.77, "film's_density_g/cm³": 6.32}, "charge": "−1", "hydrogen_is": "a hydroxyl", "atoms_within_4_Å_of_the_defect_or_described_below,_by_their_numbers_in_this_cell,_xyz_in_Å": "H 162: 0.00 0.00 0.00; O 79: 0.38 -0.83 -0.32; O 152: -0.03 1.77 -1.42; In 29: 2.61 -0.75 -0.14; In 16: 0.74 0.11 -2.63; In 21: -0.84 -2.72 0.24; O 72: 2.59 0.85 1.19; In 31: -1.62 -0.76 2.48; Zn 51: -2.25 1.55 1.45; O 89: -3.08 0.94 -0.35; O 99: -1.34 -0.01 -3.00; O 160: -2.34 -2.20 -1.14; In 15: -2.09 1.75 -2.08; O 108: 2.50 -0.85 -2.19; O 88: -1.16 3.12 1.02; O 125: 0.52 -0.48 3.49; O 124: -0.68 -2.69 2.30; Zn 70: 2.74 2.52 0.21; Zn 62: -3.64 -0.93 -0.44; O 107: 0.69 -3.68 -0.77; In 11: 0.13 3.74 -0.93", "about_this_form": ["In r²SCAN this form's highest filled level lies over the conduction edge or within 0.3 eV of it, so in a larger cell the band may take its electrons.", "Its H is bonded as at charge +1, and metals nearby trap the two further electrons. Except in Ga-rich films with no In, such forms nearly always lie over their site's form at +1 in HSE06, even with the Fermi level at the conduction edge.", "The film doesn't go back once this defect is undone, so its changes include a lasting rearrangement."], "nuclei": [{"nucleus": "²H of atom 162", "is": "a hydroxyl's H", "neighbours_(and_how_many_O_each_metal_has)": "nearest O at 0.971 and 2.27 Å; its O has In at 2.24 Å (5 O), In at 2.31 Å (5 O), In at 2.52 Å (6 O)", "C_Q_MHz": {"r²SCAN": 0.288, "LAK": 0.288, "HSE06": 0.29}, "η": {"r²SCAN": 0.04, "LAK": 0.04, "HSE06": 0.04}}, {"nucleus": "¹⁷O of atom 79", "is": "a hydroxyl's O", "neighbours_(and_how_many_O_each_metal_has)": "In at 2.24 Å (5 O), In at 2.31 Å (5 O), In at 2.52 Å (6 O); H at 0.971 Å", "from_the_defect_Å": 0.97, "in_the_perfect_film": "Zn at 1.89 Å (4 O), In at 2.05 Å (5 O), In at 2.14 Å (5 O)", "moved_from_there_Å": 1.68, "in_the_perfect_film_in_r²SCAN": {"C_Q_MHz": 6.35, "η": 0.34}, "C_Q_MHz": {"r²SCAN": -5.78, "LAK": -6.06, "HSE06": -5.79}, "η": {"r²SCAN": 0.62, "LAK": 0.54, "HSE06": 0.67}}, {"nucleus": "¹¹⁵In of atom 31", "is": "a metal with a share of the trapped electrons", "neighbours": "O at 2.09, 2.15, 2.38 and 2.54 Å; nearest metal Zn at 2.61 Å", "from_the_defect_Å": 3.06, "in_the_perfect_film": "O at 2.01, 2.05, 2.16, 2.25 and 2.38 Å; nearest metal In at 2.91 Å", "moved_from_there_Å": 0.57, "s_electrons_gained_in_r²SCAN": 0.16, "in_the_perfect_film_in_r²SCAN": {"C_Q_MHz": -384, "η": 0.18}, "C_Q_MHz": {"r²SCAN": -386, "LAK": -398, "HSE06": -412}, "η": {"r²SCAN": 0.88, "LAK": 0.83, "HSE06": 0.85}}, {"nucleus": "⁶⁷Zn of atom 51", "is": "a metal with a share of the trapped electrons", "neighbours": "O at 1.96, 2.07 and 2.09 Å; nearest metal In at 2.61 Å", "from_the_defect_Å": 3.09, "in_the_perfect_film": "O at 1.89, 1.97, 2.06 and 2.08 Å; nearest metal In at 2.94 Å", "moved_from_there_Å": 1.71, "s_electrons_gained_in_r²SCAN": 0.06, "in_the_perfect_film_in_r²SCAN": {"C_Q_MHz": -24.4, "η": 0.19}, "C_Q_MHz": {"r²SCAN": -15.6, "LAK": -16.4, "HSE06": -16.6}, "η": {"r²SCAN": 0.79, "LAK": 0.79, "HSE06": 0.78}}], "other_atoms_within_4_Å": {"columns": "the atom (and its neighbours), its distance from the defect in Å, C_Q in MHz in the perfect film in r²SCAN, the same here in r²SCAN, LAK and HSE06, and η here in r²SCAN", "rows": ["O 152 (In3, was In3Zn) 2.27 -2.89 5.13 4.76 5.40 0.67", "In 29 (5 O, was 4 O) 2.72 283 -191 -191 -200 0.89", "In 16 (6 O, was 5 O) 2.74 -276 -310 -308 -326 0.56", "In 21 (5 O) 2.86 81 130 131 137 0.94", "O 72 (In3Zn, was In2Zn) 2.98 4.46 3.73 3.50 3.87 0.31", "O 89 (InZn3) 3.24 -1.97 1.60 1.58 1.71 0.63", "O 99 (In4) 3.28 -1.40 -1.12 -1.14 -1.10 0.49", "O 160 (In2Zn2) 3.40 -1.81 -2.28 -2.16 -2.46 0.81", "In 15 (6 O) 3.43 141 151 148 157 0.83", "O 108 (In3) 3.43 6.07 5.31 4.94 5.60 0.20", "O 88 (In2Zn2) 3.48 3.73 -3.39 -3.20 -3.55 0.61", "O 125 (In3Zn) 3.57 3.00 2.00 1.76 2.27 0.13", "O 124 (In3, was In4) 3.60 2.89 -4.69 -4.36 -4.96 0.94", "Zn 70 (4 O) 3.72 -21.6 19.1 19.5 19.5 0.47", "Zn 62 (4 O) 3.78 -16.0 9.3 9.5 9.5 0.73", "O 107 (In2Zn2, was In2Zn) 3.82 3.82 2.42 2.21 2.61 0.95", "In 11 (5 O) 3.86 230 307 305 323 0.87"]}, "run_times": ["r²SCAN ground state, with core levels and field gradients, in VASP, 2 runs (162 to 163 atoms): 563 to 1,083 s each on 16 vCPUs (AMD EPYC, Intel Xeon).", "LAK ground state, with core levels and field gradients, in VASP (163 atoms): 637 s on 16 vCPUs (AMD EPYC).", "HSE06 ground state, with core levels and field gradients, in VASP (163 atoms): 3,105 s on 16 vCPUs (Intel Xeon)."]}